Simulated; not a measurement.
{"formula": "K2HfTiO5", "space_group": "Cmc2_1", "property": "spin–orbit splittings at the band edges", "method": {"name": "r²SCAN with spin–orbit coupling", "program": "dft", "known_error": "In our tests on 11 semiconductors with no atom heavier than tellurium, r²SCAN's split-off energies were typically 5% under the measured ones (in Carrier and Wei, arXiv:cond-mat/0403409), while its gaps are usually too narrow, and its spin splittings have had only one test against measurement (Sakano et al., arXiv:1205.3005)."}, "notes": ["The bands, and so the gap, were made self-consistent with spin–orbit coupling, with no atom moved.", "Coordinates of k are in the reciprocal axes of the conventional cell.", "The remaining notes are on the crystal's structure and ground state.", "In a wide-gap oxide of Ti, V, Nb, Ta, Mo or W, the gap in r²SCAN is typically 0 to 15% below the measured edge of absorption, by our tests."], "values": {"r²SCAN_gap_without_the_coupling_eV": 4.07, "r²SCAN_gap_with_the_coupling_eV": 4.07, "valence_top_at": "near k = (0.17, 0.83, 0)", "conduction_bottom_at": "near k = (0.14, 0, 0)", "valence_spin_splitting_meV": 1, "conduction_spin_splitting_meV": 5}, "structure": {"cell": {"a": 3.284, "b": 12.746, "c": 13.012}, "sites": [["K", "4a", 0, 0.0739, 0], ["K", "4a", 0, 0.1694, 0.3837], ["Hf", "4a", 0, 0.2226, 0.6504], ["Ti", "4a", 0, 0.4819, 0.2324], ["O", "4a", 0, 0.0499, 0.6624], ["O", "4a", 0, 0.2753, 0.0489], ["O", "4a", 0, 0.317, 0.2481], ["O", "4a", 0, 0.3755, 0.6833], ["O", "4a", 0, 0.4936, 0.8627]], "relaxed_in": "r²SCAN", "starting_structure": "a calculated one from the Alexandria database"}, "ground_state": {"method": "r²SCAN", "program": "dft", "energy_above_hull_meV_per_atom": 62, "magnetic_order": "none"}, "notes_on_the_results": {"notes": ["Without the coupling, neither edge is a threefold level that lies clear of the other bands, so no split-off energy is given.", "Spins at the valence edge: the band's two branches lie 1.4 meV apart. The edge is a valley away from the k-points at which time reversal makes them meet, so it has no linear coefficient.", "Spins at the conduction edge: the band's two branches lie 4.5 meV apart. The edge is a valley away from the k-points at which time reversal makes them meet, so it has no linear coefficient."]}, "run_times": {"this_property": ["r²SCAN+SOC single point with band energies (18 atoms, 48 k-points, with a search for the band edges over many further k-points): 31 s on 16 vCPUs (AMD EPYC)."]}}